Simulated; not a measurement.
{"formula": "Nb4AlC3", "space_group": "P6_3/mmc", "property": "electric field gradients and quadrupole couplings", "method": {"name": "r²SCAN", "program": "dft", "known_error": "In our tests on 74 crystals, 83 quadrupole couplings of various elements lay typically 10% from the measured ones, and within 25% four times in five, though small ones can be far off."}, "notes": ["The gradients are for atoms at rest. Vzz is the tensor's principal value of largest size. A coupling is the size of eQVzz/h, for the isotope's tabulated quadrupole moment Q (Stone, IAEA, INDC(NDS)-0833, 2021). A site's number counts its element's sites in the structure's order."], "structure": {"cell": {"a": 3.142, "c": 24.278}, "sites": [["Nb", "4e", 0, 0, 0.157], ["Nb", "4f", "1/3", "2/3", 0.0552], ["Al", "2c", "1/3", "2/3", 0.25], ["C", "2a", 0, 0, 0], ["C", "4f", "1/3", "2/3", 0.6083]], "relaxed_in": "r²SCAN", "starting_structure": "a calculated one from the Materials Project"}, "values": {"sites": {"Nb1": {"Vzz_1e21_V_per_m2": 4.11, "asymmetry": 0.0, "isotope": "93Nb", "quadrupole_coupling_size_MHz": 31.8, "highest_NQR_line_MHz": 5.3}, "Nb2": {"Vzz_1e21_V_per_m2": -1.23, "asymmetry": 0.0, "isotope": "93Nb", "quadrupole_coupling_size_MHz": 9.49, "highest_NQR_line_MHz": 1.58}, "Al": {"Vzz_1e21_V_per_m2": -4.45, "asymmetry": 0.0, "Vzz_axis": "along c", "isotope": "27Al", "quadrupole_coupling_size_MHz": 15.8, "highest_NQR_line_MHz": 4.73}, "C1": {"Vzz_1e21_V_per_m2": -0.42, "asymmetry": 0.0}, "C2": {"Vzz_1e21_V_per_m2": 0.11, "asymmetry": 0.0}}}, "ground_state": {"method": "r²SCAN", "program": "dft", "energy_above_hull_meV_per_atom": 10, "magnetic_order": "none"}, "notes_on_the_results": {"notes": ["By Löwdin's projections, Al's p orbital along the axis of Vzz holds 0.96 electrons, and the two across it 0.64 each on average. These counts move charge from anions to cations, so they compare only between sites with like neighbours, and to about 0.03 electron. They can explain a change of tens of percent in a gradient, but no smaller one.", "At Nb1, Nb2, C1 and C2, a coarser mesh of k-points may change the gradient by up to a quarter, or by 0.04 × 10²¹ V/m² where it is small."]}, "run_times": {"this_property": ["r²SCAN single point with electric field gradients (16 atoms, 1,200 k-points): 11 s on 16 vCPUs (AMD EPYC).", "r²SCAN single point with electric field gradients (16 atoms, 512 k-points): 8 s on 4 vCPUs (AMD EPYC).", "r²SCAN single point (16 atoms, 512 k-points): 13 s on 4 vCPUs (AMD EPYC).", "Together these used 4.3 vCPU-minutes."]}}